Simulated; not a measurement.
{"formula": "Tl3CrF6", "space_group": "P2_1/c", "property": "refractive index and optical absorption", "method": {"name": "r²SCAN+U by independent particles, moved to HSE06's gap, without excitons, local fields, phonons or spin–orbit coupling", "program": "dft", "known_error": "We have no test on magnets, and in our tests on 54 other crystals with direct gaps over 1.2 eV, it missed the refractive index measured below the gap by 3% on average."}, "notes": ["In a magnet one shift for all transitions is crude, and those within an ion's own shell, which colour many such crystals, are missing. If p, d or f levels of Tl form a band edge, spin–orbit coupling mixes them, which can brighten a weak or forbidden transition, though not one that parity forbids.", "Spin–orbit coupling, which is left out, narrows the band gap by an estimated 0.16 eV, and may move the onsets by as much.", "The onsets share the error of HSE06's gap. In our tests on 44 magnetic insulators of 3d metals, HSE06 missed the measured gap, mostly an edge of absorption, by 0.7 eV on average, and was usually too wide.", "Coordinates of k are in the reciprocal axes of the conventional cell.", "The remaining notes are on the crystal's structure and ground state.", "In our tests on five chlorides and bromides, the gap in r²SCAN with a U was up to 1.5 eV too narrow. We have tested no fluoride, whose gap may be several eV too narrow.", "With spin–orbit coupling a gap in r²SCAN+U is usually too narrow, so it needn't be nearer the real one than the gap without.", "r²SCAN+U can choose the wrong magnetic order, or give one to a crystal that really has none."], "caution": "The crystal's structure or ground state is in some doubt; see the notes after the results.", "values": {"refractive_index_at_long_wavelengths": 1.81, "electronic_permittivity": 3.28, "refractive_index_at_589_nm": 1.85, "refractive_index_at_589_nm_by_polarisation": {"along b": 1.82, "at 49° from c": 1.85, "at 17° from a": 1.87}, "birefringence_at_long_wavelengths": 0.042, "birefringence_at_589_nm": 0.049, "abbe_number": 31, "onset_of_direct_absorption_at_1_per_μm_eV": 4.77, "onset_above_band_gap_eV": 0.33, "onset_of_direct_absorption_at_10_per_μm_eV": 5.95, "direct_absorption_at_589_nm_per_μm": 0, "efficiency_of_an_ideal_solar_cell_0.5_μm_thick_by_direct_absorption_percent": 0.0}, "structure": {"cell": {"a": 5.907, "b": 6.792, "c": 10.654, "beta": 122.13}, "sites": [["Tl", "2a", 0, 0, 0], ["Tl", "4e", 0.25, 0.034, 0.7395], ["Cr", "2d", 0.5, 0, 0.5], ["F", "4e", 0.227, 0.653, 0.0013], ["F", "4e", 0.2522, 0.068, 0.2963], ["F", "4e", 0.3837, 0.2225, 0.5621]], "relaxed_in": "r²SCAN+U (U = 1 eV on Cr)", "starting_structure": "a guess, made by putting other elements into another crystal's structure, and relaxing or resizing it with learned potentials"}, "ground_state": {"method": "r²SCAN+U", "program": "dft", "energy_above_hull_meV_per_atom": 0, "magnetic_order": "ferromagnetic", "kind_of_order_is_decided_in_this_method": false}, "notes_on_the_results": {"notes": ["Every transition is moved up by 1.23 eV, which makes the least direct gap 4.58 eV, as in HSE06. The band gap in HSE06 is 4.44 eV, and without phonons nothing is absorbed between the two.", "The transition across r²SCAN+U's least direct gap, at a point near k = (0.5, 0.43, 0), is weak: its Kane energy 2|p|²/m is 0.09 eV, as a mean over polarisations. That is summed over the 4 transitions within about 0.03 eV of the lowest. The first transition at that point whose mean Kane energy is 1 eV or more lies 1.36 eV higher.", "The polarisations' onsets lie close together: their spread, from where one reaches 1 per μm to where all do, is 0.05 eV.", "Up to 12 eV, the mean ε₂, smoothed by 0.1 eV, has peaks of 0.46 at 5.3 eV, 5.2 at 6.4 eV and 4.4 at 9.3 eV.", "The remaining notes are on the crystal's structure and ground state.", "The magnetic order is undecided, since the lowest states are too close to rank with confidence.", "The gap depends on the order: in r²SCAN+U and on the same k-points, another state, with opposed spins and no net moment, has a gap that is 0.12 eV wider."]}, "run_times": {"this_property": ["HSE06 single point with band energies (20 atoms, 18 k-points, bands at 10 k-points, spin-polarised): 66 s on 16 vCPUs (Intel Xeon).", "r²SCAN+U single point with independent-particle optics (20 atoms, 120 k-points, 180 bands, k·p interpolation between the k-points, spin-polarised): 52 s on 16 vCPUs (AMD EPYC).", "r²SCAN+U single point with independent-particle optics (20 atoms, 120 k-points, 1 k-point for the optics, 45 empty bands, spin-polarised): 36 s on 16 vCPUs (AMD EPYC).", "Together these used 41 vCPU-minutes."]}}